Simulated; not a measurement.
{"formula": "BaCuSb2", "space_group": "Cmcm", "property": "relaxed structure and formation energy", "method": {"name": "r²SCAN+rVV10", "program": "dft", "known_error": "On compounds with a large volume per atom in our tests, it missed measured formation enthalpies by 0.06 eV per atom and volumes by 1.7% on average. Its competing phases and elements may have used one too. Put on one zero, their energies agreed within 0.13 meV per atom in nine of ten, but about one magnetic run in fifty ended in another state."}, "notes": ["A learned potential took the relaxation's first steps, and DFT finished it. No distortion of lower symmetry was looked for, except any that an order of spins or orbitals brings, so the crystal may be unstable against one.", "The values with spin–orbit coupling rest on a further run, with no atom moved. All the others leave it out.", "The hull is built from a list of measured and predicted phases of these elements, in the same method. Most of those were relaxed by a learned potential and then loosely by DFT, which in a few left the potential's cell as it was.", "In our tests the cohesive energies of 22 transition metals missed by 0.4 eV per atom on average, and a compound carries its elements' errors in proportion.", "The states at the Fermi level are averaged over about 0.1 eV.", "A label such as Sb1 counts that element's sites, in the structure's order.", "The formation energy is relative to bcc Ba, fcc Cu and rhombohedral Sb.", "Our list of phases has no other structure of this formula, so none was compared."], "values": {"formation_energy_eV_per_atom": -0.675, "energy_above_hull_meV_per_atom": 12, "cohesive_energy_eV_per_atom": 3.66, "band_gap_eV": 0.0, "states_at_fermi_level_per_eV_per_atom": 0.28, "unenhanced_sommerfeld_coefficient_mJ_per_K2_per_mol_of_atoms": 0.66, "density_g_per_cm3": 6.72, "volume_Å3_per_atom": 27.45, "magnetic_order": "none", "formation_energy_with_spin_orbit_eV_per_atom": -0.676, "band_gap_with_spin_orbit_eV": 0.0, "states_at_fermi_level_with_spin_orbit_per_eV_per_atom": 0.28, "dimensions_of_bonding": 3, "is_polar": false, "nearest_neighbours_Å": {"Cu–Sb": 2.63, "Ba–Sb": 3.56}, "neighbours": {"Ba": "10 Sb at 3.56 to 3.67 Å and 5 Cu (4 at 3.77 and 1 at 3.79 Å)", "Cu": "5 Sb (1 at 2.63, 2 at 2.70 and 2 at 2.75 Å) and 5 Ba (4 at 3.77 and 1 at 3.79 Å)", "Sb1": "1 Cu at 2.63 Å, 2 Sb at 2.90 Å and 6 Ba (2 at 3.60 and 4 at 3.67 Å)", "Sb2": "4 Cu (2 at 2.70 and 2 at 2.75 Å), 4 Sb at 3.48 Å and 4 Ba (2 at 3.56 and 2 at 3.63 Å)"}, "lowest_mixture_of_other_formulas": [{"formula": "BaCu2Sb2", "space_group": "P4/nmm", "share_of_atoms": 0.625, "formation_energy_eV_per_atom": -0.557, "structure_is_from": "the Materials Project"}, {"formula": "BaSb2", "space_group": "P2_1/m", "share_of_atoms": 0.375, "formation_energy_eV_per_atom": -0.903, "structure_is_from": "the Materials Project"}], "energy_above_that_mixture_meV_per_atom": 12}, "structure": {"cell": {"a": 4.853, "b": 18.17, "c": 4.981}, "sites": [["Ba", "4c", 0, 0.1056, 0.25], ["Cu", "4c", 0, 0.3144, 0.25], ["Sb", "4c", 0, 0.459, 0.25], ["Sb", "4c", 0, 0.7493, 0.25]], "relaxed_in": "r²SCAN+rVV10", "before_relaxation": {"source": "a calculated one from the Alexandria database", "space_group": "Cmcm", "cell": {"a": 4.915, "b": 18.457, "c": 5.034}, "sites": [["Ba", "4c", 0, 0.1053, 0.25], ["Cu", "4c", 0, 0.3151, 0.25], ["Sb", "4c", 0, 0.4597, 0.25], ["Sb", "4c", 0, 0.7501, 0.25]]}}, "notes_on_the_results": {"notes": ["The relaxed crystal is itself among the listed phases, one from Alexandria.", "No moments survive from a start with parallel spins."]}, "run_times": {"relaxation_and_ground_state": ["The learned potential PET-MAD, first guess at the structure, which DFT may not use (8 atoms): 15 s on 4 vCPUs (AMD EPYC).", "r²SCAN+rVV10 single point, 3 runs (8 atoms): from 13 s (189 k-points, light settings) to 23 s (400 k-points) on 4 vCPUs (AMD EPYC), summing to 50 s.", "r²SCAN+rVV10 single point (8 atoms, 189 k-points, spin-polarised, light settings): 9 s on 16 vCPUs (AMD EPYC).", "r²SCAN+rVV10 relaxation, 2 runs (8 atoms): 18 s (160 k-points, 7 steps) and 27 s (400 k-points, 5 steps) on 16 vCPUs (AMD EPYC).", "r²SCAN+rVV10 single point with band energies (8 atoms, 216 k-points, bands at 202 k-points): 12 s on 16 vCPUs (AMD EPYC).", "r²SCAN+rVV10 single point with density of states (8 atoms, 100 k-points, 800-point k-mesh for the density of states): 15 s on 16 vCPUs (AMD EPYC).", "r²SCAN+rVV10+SOC single point with density of states (8 atoms, 100 k-points, 800-point k-mesh for the density of states): 37 s on 16 vCPUs (AMD EPYC).", "Together these used 36 vCPU-minutes."]}}